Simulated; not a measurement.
{"formula": "CaIrSn3", "space_group": "I4mm", "property": "orbital make-up of the electronic states", "method": {"name": "r²SCAN, with Löwdin's projections of the states", "program": "our DFT code", "known_error": "In our tests on 61 crystals, our DFT code and VASP agreed within 0.05 eV on a centre and 1 point on a share nine times in ten, but another choice of orbitals often changes a share by 10 to 60% of itself, and typically moves a centre by 0.1 eV, or by 0.3 for an early metal's d and 0.7 for a metal's p."}, "notes": ["Our DFT code projects the states on free atoms' orbitals, made orthogonal by Löwdin's method, and our own script averages over energy, so counts and shares are approximate.", "A shell's centre is the mean energy of the middle 80% of its filled states, over all its element's atoms, and its marks are the means around their 10% and 90% points. Its count includes its share of the bonds, so a formally empty shell has one too.", "Energies are from the Fermi level, and states are counted down to −12 eV, or −17 for Sn 5s and Sn 5p. A shell may have gaps between its marks, so its centre is a mean and needn't be a level. Weight in a distant band can pull a mark far out, and the centre too.", "Densities of states are of both spins, and are converged to about 5%, except beside narrow peaks and in dips. Those at the Fermi level are averaged over about 0.1 eV, so beside a steep edge they take in its tail.", "The rest of the states lies in shells that aren't named, such as most elements' outer s, or in no orbital, as between the atoms. Most metals' empty p shells aren't projected on, so their neighbours' counts and shares take in part of that weight.", "The empty d shell of Ca is projected on for the shares, and not for the counts.", "The d shell of Ca is wide enough to take in part of the neighbours' states, so its weight at the Fermi level can be too high.", "These states are calculated without spin–orbit coupling, which would split Ir 5d and Sn 5p."], "structure": {"cell": {"a": 4.769, "c": 11.053}, "sites": [["Ca", "2a", 0, 0, 0], ["Ir", "2a", 0, 0, 0.3478], ["Sn", "2a", 0, 0, 0.5759], ["Sn", "4b", 0, 0.5, 0.2497]], "relaxed_in": "r²SCAN", "starting_structure": "a calculated one from the Alexandria database"}, "values": {"filled_shells": {"Ir 5d": {"electrons_per_atom": 8.3, "centre_eV": -2.75, "lower_mark_eV": -4.6, "upper_mark_eV": -1.1}, "Sn 5s": {"electrons_per_atom": 1.5, "centre_eV": -7.37, "lower_mark_eV": -10.1, "upper_mark_eV": -2.3}, "Sn 5p": {"electrons_per_atom": 2.8, "centre_eV": -3.14, "lower_mark_eV": -7.4, "upper_mark_eV": -0.6}}, "states_at_the_fermi_level_per_eV_per_atom": 0.34, "mean_states_per_eV_per_atom_in_ranges_from_the_fermi_level": {"−1.5 to 0 eV": 0.55, "−0.3 to 0 eV": 0.44, "0 to 0.3 eV": 0.32, "0 to 1.5 eV": 0.29}, "shares_at_the_fermi_level_percent": {"Sn 5p": 48, "Ir 5d": 22, "Ca 3d": 12, "Sn 5s": 10, "the rest": 8}, "states_at_the_fermi_level_per_eV_per_atom_of_its_element": {"Ca 3d": 0.2, "Ir 5d": 0.37, "Sn 5s": 0.06, "Sn 5p": 0.27}}, "ground_state": {"method": "r²SCAN", "program": "our DFT code", "energy_above_hull_meV_per_atom": 94, "magnetic_order": "none"}, "notes_on_the_results": {"notes": ["Within 1.5 eV of the Fermi level the density of states, per eV and atom and averaged over about 0.1 eV, is highest (0.63) at −0.35 eV. Within 1.5 eV of the Fermi level it is lowest (0.24) at +0.60 eV."]}, "run_times": {"this_property": ["Our DFT code, r²SCAN single point with density of states, 2 runs (5 atoms, 8×8×8 k-mesh, 15×15×15 k-mesh for the density of states): 30 to 40 s each on 4 vCPUs (AMD EPYC).", "Of these, the runs added for the analysis of the shells (methods run: r²SCAN) used 2.0 vCPU-minutes.", "Of these, the runs added for the analysis of the Fermi level (methods run: r²SCAN) used 2.7 vCPU-minutes.", "A calculation may also rest on runs that weren't added for it."]}}